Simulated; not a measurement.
{"formula": "Ba2Mg3H10", "space_group": "C2/m", "property": "phonon spectrum", "method": {"name": "harmonic phonons by finite displacements in r²SCAN", "program": "The DFT code for the forces and phonopy 4.13 for the interpolation, with our own scripts for the force constants and sums", "known_error": "In our tests of r²SCAN on insulators without moments, the highest optical frequency at Γ, without any longitudinal shift, was typically 1.3% from the measured one (91 crystals) and the entropy at 298 K 1.2% (62), with nine in ten within about 6 and 4%, but one soft polar mode was 30% too low."}, "notes": ["The force constants are from frozen waves at 6 distinct wavevectors, on a superlattice that is at least 11 Å across.", "The LO–TO splitting is from Born charges and ε∞ found by perturbation theory with r²SCAN.", "The sums over the modes are given whether or not the crystal survives to each temperature, and leave out anharmonicity and thermal expansion.", "An instability between the calculated wavevectors could be missed, as could a weak one to a uniform strain.", "The Debye temperature is that of a Debye spectrum with the same mean frequency, and can lie far from the usual one, which rests on the sound waves.", "The dispersion's lines are in the reciprocal axes of the conventional cell, and run from Γ up to the wave that doubles the primitive cell. A point with * is interpolated, which is least sure for the lowest branches, and can make a real mode imaginary. At ζ = 0 the longitudinal modes have their shift for that direction.", "Wavevectors q are in the reciprocal axes of the conventional cell.", "The remaining notes are on the crystal's structure and ground state.", "The gap in r²SCAN is typically 20 to 30% too narrow, by our tests."], "values": {"has_imaginary_modes": false, "highest_frequency_cm-1": 1425, "optical_frequencies_at_gamma_cm-1": [74, 75, 77, 78, 80, 87, 91, 97, 112, 129, 136, 140, 179, 183, 195, 200, 202, 218, 228, 231, 238, 240, 247, 249, 273, 286, 385, 390, 457, 489, 524, 552, 569, 579, 592, 603, 628, 636, 660, 662, 663, 680, 697, 707, 715, 725, 752, 764, 772, 774, 787, 790, 803, 836, 838, 855, 866, 874, 892, 927, 942, 944, 965, 966, 976, 990, 1036, 1063, 1071, 1074, 1102, 1141, 1143, 1146, 1149, 1167, 1173, 1177, 1191, 1224, 1286, 1313, 1322, 1359, 1370, 1394, 1418], "frequencies_at_zone_boundary_cm-1": {"q = (1, 0, 1/2)": [37, 56, 63, 64, 74, 77, 78, 87, 87, 97, 98, 101, 130, 148, 169, 174, 177, 178, 192, 194, 216, 222, 230, 231, 254, 255, 255, 265, 291, 383, 419, 451, 467, 528, 565, 574, 578, 593, 626, 631, 632, 647, 654, 675, 681, 704, 711, 718, 730, 758, 778, 793, 795, 801, 811, 822, 842, 855, 857, 875, 904, 908, 928, 939, 964, 971, 979, 988, 994, 1031, 1064, 1072, 1099, 1115, 1121, 1128, 1138, 1162, 1167, 1172, 1174, 1188, 1242, 1316, 1333, 1342, 1347, 1363, 1384, 1424], "q = (0, 0, 1/2)": [49, 60, 68, 71, 73, 73, 73, 78, 87, 88, 97, 108, 128, 132, 152, 172, 177, 197, 204, 208, 216, 224, 233, 240, 241, 248, 250, 274, 287, 385, 408, 454, 510, 519, 560, 571, 581, 599, 620, 624, 634, 643, 660, 660, 674, 690, 709, 730, 761, 767, 775, 777, 790, 809, 818, 826, 827, 848, 874, 883, 892, 917, 928, 941, 951, 970, 974, 979, 994, 1041, 1054, 1075, 1085, 1123, 1135, 1137, 1155, 1161, 1164, 1165, 1190, 1209, 1222, 1303, 1313, 1333, 1359, 1364, 1394, 1418], "q = (1, 0, 0)": [50, 52, 56, 61, 69, 75, 77, 87, 87, 93, 102, 103, 132, 141, 166, 169, 183, 184, 198, 200, 203, 225, 225, 238, 247, 254, 260, 268, 282, 384, 384, 460, 506, 557, 565, 567, 594, 606, 617, 626, 632, 655, 663, 685, 689, 695, 697, 730, 732, 760, 769, 774, 794, 799, 820, 834, 838, 850, 857, 873, 880, 922, 927, 936, 941, 947, 982, 984, 991, 1045, 1065, 1080, 1098, 1105, 1125, 1131, 1140, 1159, 1164, 1166, 1189, 1205, 1259, 1294, 1319, 1333, 1347, 1379, 1395, 1425], "q = (1/2, 1/2, 1/2)": [59, 62, 68, 71, 73, 80, 82, 82, 83, 92, 105, 106, 155, 169, 172, 175, 193, 202, 210, 212, 221, 224, 232, 234, 248, 259, 266, 285, 286, 299, 471, 478, 546, 550, 568, 583, 592, 600, 602, 623, 629, 643, 674, 680, 688, 698, 703, 710, 733, 735, 748, 764, 779, 780, 811, 826, 841, 843, 878, 883, 894, 933, 941, 944, 960, 1006, 1017, 1030, 1050, 1050, 1058, 1086, 1088, 1088, 1089, 1111, 1128, 1140, 1159, 1189, 1195, 1213, 1222, 1306, 1325, 1330, 1357, 1372, 1387, 1403], "q = (1/2, 1/2, 0)": [67, 67, 69, 73, 76, 79, 80, 82, 87, 95, 103, 103, 135, 170, 172, 192, 195, 196, 206, 212, 217, 222, 229, 244, 248, 261, 267, 279, 289, 299, 470, 477, 543, 552, 568, 587, 588, 595, 624, 629, 647, 648, 663, 667, 690, 703, 706, 717, 730, 734, 746, 770, 780, 797, 811, 819, 842, 855, 867, 883, 912, 919, 922, 942, 954, 997, 1021, 1038, 1047, 1048, 1059, 1075, 1081, 1090, 1104, 1105, 1135, 1141, 1159, 1193, 1214, 1219, 1223, 1282, 1316, 1330, 1369, 1371, 1389, 1402]}, "dispersion_cm-1": {"(ζ, 0, 0)": {"ζ = 0": [0, 0, 0, 74, 75, 77, 78, 80, 87, 92, 97, 112, 129, 139, 143, 179, 189, 195, 200, 202, 218, 228, 231, 238, 240, 247, 251, 273, 286, 385, 390, 457, 493, 524, 552, 579, 581, 592, 615, 636, 660, 662, 663, 680, 697, 707, 714, 725, 752, 764, 764, 774, 787, 790, 803, 836, 838, 855, 855, 874, 878, 914, 927, 942, 944, 965, 967, 976, 990, 1040, 1063, 1074, 1089, 1102, 1141, 1144, 1146, 1149, 1173, 1177, 1191, 1192, 1269, 1286, 1313, 1322, 1359, 1370, 1411, 1418], "ζ = 1/2*": [30, 32, 46, 69, 71, 76, 77, 84, 87, 95, 96, 108, 130, 141, 152, 175, 187, 187, 197, 202, 222, 222, 226, 239, 240, 244, 263, 269, 284, 385, 387, 458, 499, 539, 557, 572, 588, 600, 617, 632, 647, 657, 662, 686, 692, 702, 704, 729, 743, 755, 768, 779, 788, 795, 812, 836, 837, 853, 856, 873, 880, 917, 927, 938, 942, 957, 978, 979, 991, 1042, 1064, 1083, 1084, 1104, 1135, 1139, 1144, 1154, 1168, 1169, 1190, 1199, 1263, 1291, 1321, 1321, 1355, 1374, 1403, 1422], "ζ = 1": [50, 52, 56, 61, 69, 75, 77, 87, 87, 93, 102, 103, 132, 141, 166, 169, 183, 184, 198, 200, 203, 225, 225, 238, 247, 254, 260, 268, 282, 384, 384, 460, 506, 557, 565, 567, 594, 606, 617, 626, 632, 655, 663, 685, 689, 695, 697, 730, 732, 760, 769, 774, 794, 799, 820, 834, 838, 850, 857, 873, 880, 922, 927, 936, 941, 947, 982, 984, 991, 1045, 1065, 1080, 1098, 1105, 1125, 1131, 1140, 1159, 1164, 1166, 1189, 1205, 1259, 1294, 1319, 1333, 1347, 1379, 1395, 1425]}, "(0, ζ, 0)": {"ζ = 0": [0, 0, 0, 74, 75, 77, 78, 80, 87, 91, 97, 112, 134, 136, 140, 179, 183, 200, 202, 218, 218, 228, 231, 238, 240, 247, 249, 273, 286, 385, 390, 482, 489, 524, 552, 569, 592, 603, 628, 636, 658, 660, 662, 663, 694, 697, 714, 715, 725, 752, 765, 772, 774, 787, 790, 832, 836, 848, 866, 874, 892, 927, 942, 944, 947, 965, 966, 990, 1036, 1041, 1063, 1071, 1082, 1102, 1141, 1143, 1146, 1156, 1167, 1173, 1191, 1224, 1228, 1286, 1313, 1321, 1368, 1370, 1394, 1418], "ζ = 1/2*": [66, 69, 69, 74, 75, 77, 81, 83, 88, 95, 100, 107, 135, 169, 172, 192, 195, 196, 205, 212, 216, 225, 228, 245, 251, 256, 269, 279, 289, 299, 467, 480, 545, 550, 574, 577, 591, 595, 624, 638, 640, 656, 660, 668, 679, 706, 713, 720, 722, 734, 743, 775, 789, 791, 810, 815, 843, 857, 869, 880, 913, 917, 923, 942, 954, 997, 1026, 1032, 1045, 1054, 1059, 1067, 1082, 1090, 1105, 1112, 1136, 1142, 1157, 1190, 1212, 1222, 1225, 1283, 1316, 1329, 1367, 1381, 1381, 1403], "ζ = 1": [50, 52, 56, 61, 69, 75, 77, 87, 87, 93, 102, 103, 132, 141, 166, 169, 183, 184, 198, 200, 203, 225, 225, 238, 247, 254, 260, 268, 282, 384, 384, 460, 506, 557, 565, 567, 594, 606, 617, 626, 632, 655, 663, 685, 689, 695, 697, 730, 732, 760, 769, 774, 794, 799, 820, 834, 838, 850, 857, 873, 880, 922, 927, 936, 941, 947, 982, 984, 991, 1045, 1065, 1080, 1098, 1105, 1125, 1131, 1140, 1159, 1164, 1166, 1189, 1205, 1259, 1294, 1319, 1333, 1347, 1379, 1395, 1425]}, "(0, 0, ζ)": {"ζ = 0": [0, 0, 0, 74, 75, 77, 78, 80, 87, 92, 97, 112, 129, 136, 140, 179, 193, 195, 202, 205, 218, 228, 231, 238, 243, 247, 249, 273, 286, 385, 390, 457, 505, 524, 552, 569, 579, 592, 606, 636, 660, 662, 663, 680, 687, 697, 707, 725, 752, 764, 771, 774, 787, 790, 803, 834, 838, 855, 862, 874, 887, 927, 930, 942, 956, 965, 967, 976, 990, 1046, 1063, 1072, 1074, 1102, 1141, 1146, 1149, 1151, 1173, 1177, 1191, 1213, 1245, 1286, 1313, 1324, 1359, 1370, 1394, 1418], "ζ = 1/4*": [31, 39, 45, 72, 75, 75, 76, 81, 87, 90, 100, 107, 129, 134, 144, 177, 184, 197, 200, 213, 216, 225, 232, 234, 243, 246, 251, 273, 286, 385, 399, 456, 504, 530, 555, 570, 573, 599, 609, 631, 648, 649, 661, 669, 680, 703, 709, 727, 757, 768, 770, 771, 787, 795, 811, 833, 834, 852, 872, 874, 888, 927, 930, 936, 957, 965, 973, 975, 992, 1044, 1061, 1074, 1074, 1112, 1138, 1142, 1151, 1155, 1170, 1173, 1190, 1217, 1226, 1294, 1313, 1330, 1359, 1367, 1394, 1418], "ζ = 1/2": [49, 60, 68, 71, 73, 73, 73, 78, 87, 88, 97, 108, 128, 132, 152, 172, 177, 197, 204, 208, 216, 224, 233, 240, 241, 248, 250, 274, 287, 385, 408, 454, 510, 519, 560, 571, 581, 599, 620, 624, 634, 643, 660, 660, 674, 690, 709, 730, 761, 767, 775, 777, 790, 809, 818, 826, 827, 848, 874, 883, 892, 917, 928, 941, 951, 970, 974, 979, 994, 1041, 1054, 1075, 1085, 1123, 1135, 1137, 1155, 1161, 1164, 1165, 1190, 1209, 1222, 1303, 1313, 1333, 1359, 1364, 1394, 1418]}}, "density_of_states": {"bin_width_cm-1": 100, "percent_of_modes": [12, 9, 12, 1, 2, 6, 9, 9, 7, 7, 7, 8, 3, 6, 1]}, "mean_frequency_cm-1": 662, "mean_frequency_by_element_cm-1": {"Ba": 87, "Mg": 247, "H": 902}, "debye_temperature_of_the_mean_frequency_K": 1270, "widest_gap_cm-1": 16, "branch_groups": [{"branches": 12, "range_cm-1": [0, 112], "kinetic_energy_percent": {"Ba": 94}}, {"branches": 17, "range_cm-1": [128, 291], "kinetic_energy_percent": {"Mg": 91}}, {"branches": 54, "range_cm-1": [299, 1274], "kinetic_energy_percent": {"H": 97}}, {"branches": 7, "range_cm-1": [1282, 1425], "kinetic_energy_percent": {"H": 99}}], "zero_point_energy_meV_per_atom": 123.1, "vibrational_free_energy_meV_per_atom": {"50 K": 123, "100 K": 121, "200 K": 114, "298 K": 103, "600 K": 42, "1000 K": -84}, "vibrational_entropy_J_per_K_mol_atoms": {"50 K": 1.5, "100 K": 4.3, "200 K": 9.2, "298 K": 13.5, "600 K": 24.8, "1000 K": 35.6}, "isochoric_heat_capacity_J_per_K_mol_atoms": {"50 K": 2.7, "100 K": 5.4, "200 K": 9.1, "298 K": 12.6, "600 K": 19.5, "1000 K": 22.6}, "isochoric_specific_heat_at_298_K_J_per_g_K": 0.528, "mean_on_site_force_constant_N_per_m": {"Ba": 81, "Mg": 120, "H": 53}, "rms_displacement_along_one_axis_at_298_K_Å": {"Ba": 0.102, "Mg": 0.101, "H": 0.164}, "rms_displacement_along_one_axis_at_0_K_Å": {"Ba": 0.04, "Mg": 0.059, "H": 0.146}, "rms_displacement_by_axis_at_298_K_Å": {"Ba": {"a": 0.101, "b": 0.101, "c": 0.102}, "Mg": {"a": 0.097, "b": 0.092, "c": 0.11}, "H": {"a": 0.163, "b": 0.161, "c": 0.166}}}, "structure": {"cell": {"a": 17.936, "b": 5.835, "c": 7.836, "beta": 111.92}, "sites": [["Ba", "4i", 0.1149, 0, 0.7238], ["Ba", "4i", 0.215, 0, 0.3064], ["Mg", "4g", 0, 0.2457, 0], ["Mg", "4i", 0.3266, 0, 0.988], ["Mg", "4i", 0.4268, 0, 0.5547], ["H", "4e", 0.25, 0.25, 0], ["H", "4h", 0, 0.2811, 0.5], ["H", "4i", 0.0226, 0, 0.1804], ["H", "4i", 0.2671, 0, 0.7265], ["H", "4i", 0.3651, 0, 0.2552], ["H", "4i", 0.4771, 0, 0.8231], ["H", "8j", 0.1097, 0.2405, 0.0177], ["H", "8j", 0.1502, 0.2639, 0.4847]], "relaxed_in": "r²SCAN", "starting_structure": "a calculated one from the Materials Project"}, "ground_state": {"method": "r²SCAN", "program": "dft", "energy_above_hull_meV_per_atom": 0, "magnetic_order": "none"}, "notes_on_the_results": {"notes": ["The optical frequencies at Γ are without the shift of the longitudinal modes, which takes none above the highest.", "The zone's boundary is listed only where a wave doubles the cell. The softest mode there has 87% of its kinetic energy on Ba and 10% on Mg."]}, "run_times": {"this_property": ["r²SCAN single point, 234 runs: from 6 s (30 atoms, 48 k-points) to 31 s (60 atoms, 24 k-points) on 16 vCPUs, summing to 69 min.", "r²SCAN DFPT permittivity and Born charges with their ground state (30 atoms, 24 k-points, further k-points of its own for the field's response): 23 s on 16 vCPUs (AMD EPYC).", "phonopy, phonon spectrum and thermal properties from given force constants (30 atoms): 15 s on 4 vCPUs (AMD EPYC).", "phonopy, phonon density of states from given force constants (30 atoms): 6 s on 4 vCPUs (AMD EPYC).", "phonopy, phonon dispersion from given force constants (30 atoms): 2 s on 4 vCPUs (AMD EPYC).", "Together these used 19 vCPU-hours."]}}